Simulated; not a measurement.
{"material": "Ta(110) on Si-ended W₅Si₃(110) (W₅Si₃ structure)", "family": "metal films on ceramics with which they would react", "design": {"metal": "Ta(110)", "substrate": "W5Si3(110):Si"}, "interface": "Ta(110) on Si-ended W₅Si₃(110) (W₅Si₃ structure)", "metal_structure": "bcc", "model": "A clean film on a clean face, at 0 K. It is strained to a common cell with at least six of its atoms to a layer, and never to a smaller one or a multiple of that, even where the two lattices match, so it usually meets the face at many different sites. The work of adhesion is the work to part them, or twice the metal's surface energy if that is less. The contact angle follows from it by the Young–Dupré equation.", "method": "r²SCAN+rVV10 with PAW at 450 eV, in the DFT code. The learned potential PET-MAD searched for the face's reconstruction and the film's placing, and DFT relaxed the lowest that it found, with the ceramic's lower half held and the film's outer layers rigid. There is no dipole correction. Each material's crystal and surface energy, and an insulator's band edges, were calculated once beforehand, and aren't among this design's timed runs.", "check_against_measurements": {"summary": "This method failed its check. On 45 pairs that would react, changes in the work of adhesion were 1.3 J/m² from those of liquid drops, mostly read at second hand, where 0.45 was allowed and predicting none gives 0.94. Under half of the large changes had the right sign. The drops' works were divided by 0.78, for temperature. A real drop lies on the products of its reaction, while this film lies on the unreacted crystal. The angle was not scored, and the height and any barrier are unchecked.", "properties": {}}, "known_limit": "The work to part is the strained film's, while the metal's surface energy is the unstrained one. The contact angle, the cap on the work of adhesion and any interface energy therefore mix the two, and may be biased where the strain changes the film's area by over 5%, as it does in this cell. The size of that bias wasn't calculated.", "warnings": ["This face's ending names its highest atoms, or an ionic crystal's highest cation, which needn't make up its whole outer plane."], "work_of_adhesion_J_per_m2": 4.53, "work_to_part_J_per_m2": 4.53, "work_to_part_before_sides_relax_J_per_m2": 5.15, "work_to_part_by_PET_MAD_J_per_m2": 3.86, "given_back_as_sides_relax_J_per_m2": {"film": 0.42, "ceramic": 0.2}, "contact_angle_degrees": 54, "metal_surface_energy_J_per_m2": 2.86, "ceramic_surface_energy_mean_of_both_faces_J_per_m2": 2.75, "first_layer_above_highest_ceramic_atom_angstrom": 1.77, "first_layer_to_nearest_ceramic_atom": {"Ta–W": {"least_angstrom": 2.76, "mean_angstrom": 3.26, "film_atoms": 8, "film_atoms_near_the_least": 3, "near_means_within_angstrom": 0.35}, "Ta–Si": {"least_angstrom": 2.48, "mean_angstrom": 2.71, "film_atoms": 8, "film_atoms_near_the_least": 7, "near_means_within_angstrom": 0.35}}, "in_the_top_angstrom_of_a_cell_of_the_bare_face": "3 Si", "area_angstrom2": 66.9, "film_principal_strains": [0.058, 0.03], "angle_as_laid_between_film_shortest_in_plane_bond_and_face_shortest_repeat_degrees": 34.5, "k_mesh": [5, 2, 1], "crystals": ["W₅Si₃ is indexed in I4/mcm, with a = 9.601 Å, c = 4.930 Å, as DFT relaxed it. It started from the Materials Project's entry mp-31219, which PET-MAD relaxed first."], "structure_relaxed_by_PET_MAD": {"cell_angstrom": [[1.683, 4.634, 0.0], [-12.762, 4.634, 0.0], [0.0, 0.0, 32.242]], "elements": ["W", "W", "W", "W", "Si", "Si", "W", "W", "W", "W", "Si", "Si", "Si", "Si", "W", "W", "W", "W", "W", "W", "W", "W", "Si", "Si", "W", "W", "W", "W", "Si", "Si", "Si", "Si", "W", "W", "W", "W", "Si", "Si", "W", "W", "W", "W", "Si", "Si", "Si", "Si", "W", "W", "W", "W", "W", "W", "W", "W", "Si", "Si", "W", "W", "W", "W", "Si", "Si", "Si", "Si", "Ta", "Ta", "Ta", "Ta", "Ta", "Ta", "Ta", "Ta", "Ta", "Ta", "Ta", "Ta", "Ta", "Ta", "Ta", "Ta", "Ta", "Ta", "Ta", "Ta", "Ta", "Ta", "Ta", "Ta", "Ta", "Ta", "Ta", "Ta", "Ta", "Ta", "Ta", "Ta"], "positions_angstrom": [[-3.563, 3.916, 5.769], [-9.102, 8.55, 5.769], [-1.138, 3.035, 5.77], [-6.678, 7.67, 5.77], [-1.508, 5.792, 5.5], [-8.73, 5.792, 5.5], [0.759, 4.969, 6.568], [-6.464, 4.969, 6.568], [-3.773, 6.614, 6.569], [-10.995, 6.614, 6.569], [-4.51, 4.259, 7.984], [-10.05, 8.893, 7.984], [-0.186, 2.692, 7.984], [-7.409, 2.692, 7.984], [-2.771, 2.309, 7.965], [-8.311, 6.944, 7.965], [-1.925, 4.643, 7.967], [-9.147, 4.643, 7.967], [-3.745, 6.605, 9.3], [-10.968, 6.605, 9.3], [-0.952, 0.346, 9.299], [-6.492, 4.98, 9.299], [-3.19, 1.16, 10.248], [-8.729, 5.794, 10.248], [-1.062, 3.008, 10.334], [-8.284, 3.008, 10.334], [-3.636, 3.943, 10.335], [-9.176, 8.577, 10.335], [1.262, 3.476, 11.352], [-5.96, 3.476, 11.352], [0.421, 1.159, 11.352], [-5.119, 5.793, 11.352], [-2.804, 6.263, 12.343], [-9.998, 6.254, 12.399], [-1.892, 0.687, 12.345], [-7.46, 5.334, 12.399], [-2.35, 3.473, 12.433], [-9.575, 3.472, 12.528], [-0.078, 2.652, 13.37], [-5.66, 7.301, 13.393], [-4.62, 4.301, 13.372], [-11.802, 4.286, 13.398], [-3.68, 6.58, 14.738], [-10.85, 6.56, 14.81], [0.663, 5.002, 14.743], [-6.612, 5.022, 14.809], [-1.93, 4.631, 14.677], [-9.152, 4.63, 14.894], [-2.77, 2.318, 14.68], [-8.31, 6.954, 14.901], [-4.558, 4.277, 16.009], [-10.075, 8.902, 16.192], [-0.143, 2.673, 16.011], [-5.702, 7.315, 16.191], [-2.35, 3.478, 17.066], [-7.887, 8.112, 17.423], [-1.986, 0.72, 17.058], [-7.382, 5.302, 17.266], [-2.715, 6.232, 17.049], [-10.078, 6.281, 17.267], [0.232, 1.207, 18.076], [-4.932, 5.741, 18.073], [-11.679, 8.189, 18.074], [-5.784, 3.391, 18.076], [-11.744, 6.885, 20.191], [-12.596, 9.814, 19.925], [-15.109, 8.097, 19.728], [-15.939, 11.026, 19.921], [-18.472, 9.326, 20.191], [-19.077, 12.166, 19.616], [-21.494, 10.419, 19.688], [-9.465, 8.677, 19.613], [-10.206, 6.316, 22.2], [-11.025, 9.239, 22.147], [-13.579, 7.541, 22.127], [-14.272, 10.414, 22.14], [-16.648, 8.655, 22.126], [-17.515, 11.596, 22.144], [-20.022, 9.88, 22.197], [-20.654, 12.734, 22.041], [-11.925, 6.938, 24.412], [-12.678, 9.835, 24.412], [-15.115, 8.097, 24.412], [-15.869, 10.994, 24.412], [-18.306, 9.256, 24.412], [-19.059, 12.152, 24.412], [-21.496, 10.414, 24.412], [-9.488, 8.676, 24.412], [-10.33, 6.359, 26.742], [-11.083, 9.256, 26.742], [-13.52, 7.518, 26.742], [-14.274, 10.414, 26.742], [-16.71, 8.676, 26.742], [-17.464, 11.573, 26.742], [-19.901, 9.835, 26.742], [-20.655, 12.731, 26.742]]}, "structure_relaxed_by_DFT": {"cell_angstrom": [[1.683, 4.634, 0.0], [-12.762, 4.634, 0.0], [0.0, 0.0, 32.242]], "elements": ["W", "W", "W", "W", "Si", "Si", "W", "W", "W", "W", "Si", "Si", "Si", "Si", "W", "W", "W", "W", "W", "W", "W", "W", "Si", "Si", "W", "W", "W", "W", "Si", "Si", "Si", "Si", "W", "W", "W", "W", "Si", "Si", "W", "W", "W", "W", "Si", "Si", "Si", "Si", "W", "W", "W", "W", "W", "W", "W", "W", "Si", "Si", "W", "W", "W", "W", "Si", "Si", "Si", "Si", "Ta", "Ta", "Ta", "Ta", "Ta", "Ta", "Ta", "Ta", "Ta", "Ta", "Ta", "Ta", "Ta", "Ta", "Ta", "Ta", "Ta", "Ta", "Ta", "Ta", "Ta", "Ta", "Ta", "Ta", "Ta", "Ta", "Ta", "Ta", "Ta", "Ta", "Ta", "Ta"], "positions_angstrom": [[-3.563, 3.916, 5.769], [-9.102, 8.55, 5.769], [-1.138, 3.035, 5.77], [-6.678, 7.67, 5.77], [-1.508, 5.792, 5.5], [-8.73, 5.792, 5.5], [0.759, 4.969, 6.568], [-6.464, 4.969, 6.568], [-3.773, 6.614, 6.569], [-10.995, 6.614, 6.569], [-4.51, 4.259, 7.984], [-10.05, 8.893, 7.984], [-0.186, 2.692, 7.984], [-7.409, 2.692, 7.984], [-2.771, 2.309, 7.965], [-8.311, 6.944, 7.965], [-1.925, 4.643, 7.967], [-9.147, 4.643, 7.967], [-3.745, 6.605, 9.3], [-10.968, 6.605, 9.3], [-0.952, 0.346, 9.299], [-6.492, 4.98, 9.299], [-3.19, 1.16, 10.248], [-8.729, 5.794, 10.248], [-1.062, 3.008, 10.334], [-8.284, 3.008, 10.334], [-3.636, 3.943, 10.335], [-9.176, 8.577, 10.335], [1.262, 3.476, 11.352], [-5.96, 3.476, 11.352], [0.421, 1.159, 11.352], [-5.119, 5.793, 11.352], [-2.805, 6.263, 12.34], [-10.011, 6.258, 12.398], [-1.893, 0.687, 12.34], [-7.45, 5.328, 12.398], [-2.349, 3.475, 12.423], [-9.572, 3.475, 12.522], [-0.091, 2.655, 13.343], [-5.662, 7.301, 13.396], [-4.608, 4.295, 13.343], [-11.799, 4.284, 13.396], [-3.68, 6.581, 14.722], [-10.852, 6.562, 14.806], [0.664, 5.003, 14.723], [-6.609, 5.022, 14.806], [-1.929, 4.632, 14.662], [-9.154, 4.626, 14.869], [-2.77, 2.318, 14.662], [-8.307, 6.958, 14.87], [-4.557, 4.276, 15.994], [-10.071, 8.901, 16.182], [-0.142, 2.673, 15.994], [-5.706, 7.316, 16.181], [-2.35, 3.475, 17.011], [-7.889, 8.108, 17.417], [-1.985, 0.72, 17.032], [-7.423, 5.316, 17.258], [-2.714, 6.23, 17.03], [-10.038, 6.266, 17.258], [0.241, 1.217, 18.058], [-4.94, 5.731, 18.057], [-11.676, 8.177, 18.058], [-5.785, 3.405, 18.058], [-11.766, 6.893, 20.175], [-12.63, 9.828, 19.904], [-15.111, 8.104, 19.678], [-15.909, 11.019, 19.903], [-18.455, 9.322, 20.175], [-19.076, 12.17, 19.581], [-21.492, 10.424, 19.646], [-9.463, 8.679, 19.58], [-10.188, 6.316, 22.127], [-11.01, 9.238, 22.09], [-13.6, 7.555, 22.081], [-14.27, 10.421, 22.076], [-16.623, 8.653, 22.081], [-17.53, 11.606, 22.089], [-20.035, 9.892, 22.126], [-20.651, 12.738, 21.95], [-11.922, 6.944, 24.294], [-12.676, 9.841, 24.294], [-15.112, 8.103, 24.294], [-15.866, 10.999, 24.294], [-18.303, 9.262, 24.294], [-19.057, 12.158, 24.294], [-21.493, 10.42, 24.294], [-9.485, 8.682, 24.294], [-10.327, 6.365, 26.624], [-11.08, 9.262, 26.624], [-13.517, 7.524, 26.624], [-14.271, 10.42, 26.624], [-16.708, 8.682, 26.624], [-17.461, 11.579, 26.624], [-19.898, 9.841, 26.624], [-20.652, 12.737, 26.624]]}, "notes_on_the_results": {"warnings": ["By PET-MAD's energies of known phases, these two would react, by 0.30 eV an atom. This is their contact before any new phase has grown."]}, "run_times": ["search of a film's placings with PET-MAD (96 atoms): 83 s on 16 vCPUs (AMD EPYC).", "r²SCAN+rVV10 relaxation of a slab, 5 runs (32 to 96 atoms): 75 to 278 s each on 16 vCPUs (Intel Xeon)."]}